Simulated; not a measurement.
{"formula": "Eu5Si3", "space_group": "I4/mcm", "property": "orbital make-up of the electronic states", "method": {"name": "r²SCAN, with Löwdin's projections of the states", "program": "our DFT code", "known_error": "In our tests on 61 crystals, our DFT code and VASP agreed within 0.05 eV on a centre and 1 point on a share nine times in ten, but another choice of orbitals often changes a share by 10 to 60% of itself, and typically moves a centre by 0.1 eV, or by 0.3 for an early metal's d and 0.7 for a metal's p."}, "notes": ["Our DFT code projects the states on free atoms' orbitals, made orthogonal by Löwdin's method, and our own script averages over energy, so counts and shares are approximate.", "A shell's centre is the mean energy of the middle 80% of its filled states, over all its element's atoms, and its marks are the means around their 10% and 90% points. Its count includes its share of the bonds, so a formally empty shell has one too.", "Energies are from the Fermi level, and states are counted down to −12 eV, or −17 for Eu 5d and Si 3p. A shell may have gaps between its marks, so its centre is a mean and needn't be a level. Weight in a distant band can pull a mark far out, and the centre too.", "Densities of states are of both spins, and are converged to about 5%, except beside narrow peaks and in dips. Those at the Fermi level are averaged over about 0.1 eV, so beside a steep edge they take in its tail.", "The rest of the states lies in shells that aren't named, such as most elements' outer s, or in no orbital, as between the atoms. Most metals' empty p shells aren't projected on, so their neighbours' counts and shares take in part of that weight.", "The d shell of Eu is wide enough to take in part of the neighbours' states, so its weight in the filled states and at the Fermi level can be too high.", "These states are calculated without spin–orbit coupling, which would split Eu 4f.", "The remaining notes are on the crystal's structure and ground state.", "r²SCAN puts Eu's filled 4f levels too high, which narrows the gap of a compound of divalent Eu or closes it, and its volume can be 5% too small.", "r²SCAN can choose the wrong magnetic order in a metal."], "values": {"filled_shells": {"Eu 5d": {"electrons_per_atom": 1.5, "centre_eV": -1.92, "lower_mark_eV": -6.6, "upper_mark_eV": -0.4}, "Eu 4f": {"electrons_per_atom": 6.8, "centre_eV": -0.36, "lower_mark_eV": -0.5, "upper_mark_eV": -0.2}, "Si 3p": {"electrons_per_atom": 3.0, "centre_eV": -1.62, "lower_mark_eV": -3.4, "upper_mark_eV": -0.5}}, "states_at_the_fermi_level_per_eV_per_atom": 0.91, "mean_states_per_eV_per_atom_in_ranges_from_the_fermi_level": {"−1.5 to 0 eV": 3.58, "−0.3 to 0 eV": 4.26, "0 to 0.3 eV": 0.43, "0 to 1.5 eV": 0.68}, "shares_at_the_fermi_level_percent": {"Eu 4f": 63, "Eu 5d": 20, "Si 3p": 14, "the rest": 3}, "states_at_the_fermi_level_per_eV_per_atom_of_its_element": {"Eu 5d": 0.29, "Eu 4f": 0.91, "Si 3p": 0.34}}, "structure": {"cell": {"a": 7.813, "c": 14.786}, "sites": [["Eu", "4c", 0, 0, 0], ["Eu", "16l", 0.1772, 0.6772, 0.1461], ["Si", "4a", 0, 0, 0.25], ["Si", "8h", 0.3906, 0.8906, 0]], "relaxed_in": "r²SCAN", "starting_structure": "a calculated one from the Materials Project"}, "ground_state": {"method": "r²SCAN", "program": "our DFT code", "energy_above_hull_meV_per_atom": 0, "magnetic_order": "ferromagnetic"}, "notes_on_the_results": {"notes": ["Within 1.5 eV of the Fermi level the density of states, per eV and atom and averaged over about 0.1 eV, is highest (13.73) at −0.40 eV. It stays above half of that from −0.53 to −0.23 eV. Within 1.5 eV of the Fermi level it is lowest (0.30) at +0.25 eV."]}, "run_times": {"this_property": ["Our DFT code, r²SCAN single point with density of states (16 atoms, 5×5×5 k-mesh, 10×10×10 k-mesh for the density of states, spin-polarised): 2.3 min on 16 vCPUs (AMD EPYC)."]}}